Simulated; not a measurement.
{"formula": "V", "space_group": "Pmma", "property": "surface energy and work function", "of": {"face": "(1 1 0)", "terminations": ["half a plane of V, with half a plane of V at 0.82 Å and V at 1.65 Å beneath it as cut", "half a plane of V, with half a plane of V at 0.82 Å and V at 1.65 Å beneath it as cut"]}, "method": {"name": "r²SCAN on a slab", "program": "dft"}, "notes": ["The cut isn't flat, but goes round some atoms.", "The cut breaks 67.8 V–V (2.45 to 3.26 Å) bonds per nm², for the two new faces together.", "The slab's two sides end in the same planes, but their atoms may lie differently, so its energy and stress are their means, and any pair of numbers has one for each.", "The slab is bare and stoichiometric. A learned potential (PET-OMat) chose its cut and starting positions, from which r²SCAN relaxed it, with its middle held."], "caution": "Some of these results are doubtful; see the notes after them.", "values": {"mean_surface_energy_J_per_m2": null, "work_function_eV": null}, "structure": {"cell": {"a": 4.898, "b": 4.458, "c": 2.451}, "sites": [["V", "2a", 0, 0, 0], ["V", "2f", 0.25, 0.5, 0.4379]], "relaxed_in": "r²SCAN", "starting_structure": "a calculated one from the Alexandria database", "slab": {"atoms": 32, "thickness_A": 13.2, "surface_cell": {"a": 2.45, "b": 13.25, "gamma": 90.0}}}, "ground_state": {"method": "r²SCAN", "program": "dft", "energy_above_hull_meV_per_atom": 74, "magnetic_order": "none"}, "notes_on_the_results": {"notes": ["More than 3.5 Å below the face, neighbouring atoms move 0.5 Å against each other as the slab relaxes, so it may no longer be a piece of this crystal. So its figures are unreliable, and none is given as a value.", "The remaining notes are on the crystal's structure and ground state.", "The crystal's relaxation began in space group Pbcm with 8 atoms in the primitive cell, and ended within 0.03 Å of the higher symmetry of space group Pmma.", "The crystal lies 74 meV per atom above another structure of this formula, a measured one (COD 4302557) in space group Im-3m."], "on_the_method": {"known_error": "None applies, since it gives no value."}}, "run_times": {"this_property": ["The learned potential PET-OMat, first guess at the structure, which DFT may not use (8 atoms): 13 s on 4 vCPUs (Intel Xeon).", "The learned potential PET-OMat, screening and relaxations of candidate slabs, 4 runs (at most 112 atoms): from 27 s (1 face) to 6.3 min (13 faces) on 16 vCPUs, summing to 8.4 min.", "r²SCAN relaxation in a fixed cell, 4 runs (cell with vacuum): from 31 s (24 atoms, 60 k-points, 7 steps) to 2.6 min (32 atoms, 45 k-points, 7 steps) on 16 vCPUs, summing to 6.5 min.", "r²SCAN single point, 7 runs: from 11 s (8 atoms, 2,300 k-points) to 91 s (32 atoms, 115 k-points, cell with vacuum) on 16 vCPUs, summing to 5.6 min.", "Together these used 5.5 vCPU-hours.", "These runs were for 4 cuts of its faces together."]}}